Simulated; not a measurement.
{"formula": "Ti2Cu2Au", "space_group": "P4/mbm", "property": "electric field gradients and quadrupole couplings", "method": {"name": "r²SCAN", "program": "dft", "known_error": "These runs use's own PAW data, which differ from the ground state's."}, "notes": ["The gradients are for atoms at rest. Vzz is the tensor's principal value of largest size. A coupling is the size of eQVzz/h, for the isotope's tabulated quadrupole moment Q (Stone, IAEA, INDC(NDS)-0833, 2021).", "Spin–orbit coupling is left out, which can move the gradients at and beside Au. In our tests it moved some heavy elements' by next to nothing, and Bi's in Bi₂Se₃ by over half."], "caution": "Some of these results are doubtful; see the notes after them.", "values": {"sites": {"Ti": {"Vzz_1e21_V_per_m2": -2.92, "asymmetry": 0.88, "isotope": "49Ti", "quadrupole_coupling_size_MHz": 17.4, "highest_NQR_line_MHz": 3.42}, "Cu": {"Vzz_1e21_V_per_m2": 2.21, "asymmetry": 0.46, "isotope": "63Cu", "quadrupole_coupling_size_MHz": 11.8, "highest_NQR_line_MHz": 6.1}, "Au": {"Vzz_1e21_V_per_m2": 29.7, "asymmetry": 0.0, "Vzz_axis": "along c", "isotope": "197Au", "quadrupole_coupling_size_MHz": 393, "highest_NQR_line_MHz": 196}}}, "structure": {"cell": {"a": 6.695, "c": 3.288}, "sites": [["Ti", "4g", 0.1692, 0.6692, 0], ["Cu", "4h", 0.3728, 0.8728, 0.5], ["Au", "2b", 0, 0, 0.5]], "relaxed_in": "r²SCAN", "starting_structure": "a calculated one from the Alexandria database"}, "ground_state": {"method": "r²SCAN", "program": "dft", "energy_above_hull_meV_per_atom": 81, "magnetic_order": "none"}, "notes_on_the_results": {"notes": ["By Löwdin's projections in the DFT code, Au's d orbitals hold 9.59 electrons, and dxy + dx²−y² − (dxz + dyz)/2 − dz² is −0.05, with z along the axis of Vzz. These counts move charge from anions to cations, so they compare only between sites with like neighbours, and to about 0.03 electron. A positive imbalance makes Vzz more positive, but uneven p orbitals, which aren't counted, often outweigh it.", "The gradient at Au is less sure than the known error says. Those of linear gold(I) were 11 to 38% too small, and those of square-planar gold(III) up to 1.9 mm/s off, most of all where the measured one is near zero.", "At Ti and Cu, a coarser mesh of k-points may change the gradient by up to a quarter, or by 0.04 × 10²¹ V/m² where it is small.", "Where the asymmetry is near 1, Vzz's sign and axis say little."]}, "run_times": {"this_property": ["r²SCAN single point with electric field gradients (10 atoms, 2,592 k-points): 63 s on 4 vCPUs (Intel Xeon).", "r²SCAN single point with electric field gradients on a coarser k-mesh as a check (10 atoms, 1,274 k-points): 26 s on 4 vCPUs (Intel Xeon).", "r²SCAN single point (10 atoms, 576 k-points): 65 s on 4 vCPUs (Intel Xeon).", "Together these used 10 vCPU-minutes."]}}